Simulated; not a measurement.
{"formula": "SrOsO3", "space_group": "C2/m", "property": "magnetic ground state among collinear orders", "method": {"name": "r²SCAN", "program": "dft", "known_error": "On insulators without a U in our tests, it told rightly whether a magnet has a net moment or is an antiferromagnet in 124 of 135, missed measured ordered moments by 0.4 μB on average, and gave an order to 9 of 22 that really have none. Its competing phases and elements may have used any of our builds. Put on one zero, their energies agreed within 0.13 meV per atom in nine of ten, but about one magnetic run in fifty ended in another state."}, "notes": ["The moments are spins alone, and a site's is that within a sphere whose radius is about 0.4 of its atom's shortest bond. That holds only a third to three quarters of a 4d or 5d ion's spin.", "A label such as O2 counts that element's sites, in the structure's order.", "The values with spin–orbit coupling rest on a further run, with no atom moved and the spins started along c. All the others leave it out.", "The magnetic orders were compared without spin–orbit coupling, which is strong on Os, and can change which is lowest."], "caution": "Some of these results are doubtful; see the notes after them.", "structure": {"cell": {"a": 12.936, "b": 5.755, "c": 4.235, "beta": 103.35}, "sites": [["Sr", "4i", 0.1635, 0, 0.2053], ["Os", "4i", 0.4369, 0, 0.2723], ["O", "4g", 0, 0.2832, 0], ["O", "8j", 0.1603, 0.2683, 0.6931]], "relaxed_in": "r²SCAN", "starting_structure": "a calculated one from the Alexandria database"}, "values": {"magnetic_order": "antiferromagnetic", "kind_of_order_is_decided_in_this_method": true, "net_moment_μB_per_formula_unit": 0.0, "site_moments_μB": {"Os": [0.48, -0.48], "O2": [0.13, -0.13]}, "with_spin_orbit": {"sizes_of_spin_moments_μB": {"Os": 0.46}}, "without_it_on_the_same_k_points": {"sizes_of_spin_moments_μB": {"Os": 0.48}}, "list_of_orders": [{"order": "the ground state's order (spins opposed in all of the Os–Os pairs at 2.23 Å, all at 3.09 Å and half at 5.65 Å)", "energy_meV_per_magnetic_atom": -75}, {"order": "spins opposed in all of the Os–Os pairs at 2.23 Å, all at 3.09 Å and all at 5.65 Å", "energy_meV_per_magnetic_atom": -75}, {"order": "spins opposed in all of the Os–Os pairs at 2.23 Å, none at 3.09 Å and half at 5.65 Å", "energy_meV_per_magnetic_atom": -71}, {"order": "spins opposed in all of the Os–Os pairs at 2.23 Å, all at 3.09 Å and none at 5.65 Å", "energy_meV_per_magnetic_atom": -71}, {"order": "parallel spins", "energy_meV_per_magnetic_atom": 0}]}, "ground_state": {"method": "r²SCAN", "program": "dft", "energy_above_hull_meV_per_atom": 2}, "notes_on_the_results": {"notes": ["By their coarse meshes of k-points, the list's energies can be several meV off.", "Spins are opposed in all of the Os–Os pairs at 2.22 Å and in all at 3.12 Å. The spins form alternating (1 1 −2) layers, 2.0 Å apart.", "This is the lowest state found from 13 collinear starts. The list's distances and energies, per Os, are from rougher runs with fewer k-points, on the structure relaxed from parallel spins. With the two compared states relaxed and with the full k-points, this state lies 80 meV per Os below parallel spins. The list leaves out further states, from −68 up.", "Without a U, the gap in r²SCAN of a compound with moments on an open d shell can be several times too narrow."]}}